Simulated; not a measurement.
{"formula": "Ti5Cr", "space_group": "Cmmm", "property": "magnetocrystalline anisotropy and orbital moments", "method": {"name": "r²SCAN with spin–orbit coupling, in the projected form, by second variation, summed by tetrahedra", "program": "dft", "known_error": "On 20 ferromagnetic metals in our tests, given their measured structures and orders, it had the measured easy direction for 16 and the anisotropy constant within a factor of two for 10, but another order can reverse its sign. r²SCAN has no unique form for spins that can tilt. On 60 random magnets with small cells, in the DFT code but with smearing, older PAW data and coarser k-meshes, the spin–orbit part in its multicollinear form, which we trust less, differed from the projected form's by a median of 21%, and had the other sign for 6. In the projected form, second variation came within 10% of self-consistent runs for 56 of the 58 of those that had both."}, "notes": ["These values belong to the calculated collinear order, which may well not be the real one, and another order would have others.", "The anisotropy is for 0 K, and includes the dipolar energy. We haven't tested the orbital moments against measurements.", "The remaining notes are on the crystal's structure and ground state.", "r²SCAN puts the magnetic metals Cr, Fe and Co too low in energy beside many of their compounds, so one that has been made can seem unstable, most of all where that element is among its competing phases.", "r²SCAN can give a metal moments that are too large, or that the real one lacks, and can choose the wrong order."], "structure": {"cell": {"a": 4.59, "b": 13.758, "c": 3.234}, "sites": [["Ti", "2a", 0, 0, 0], ["Ti", "4i", 0, 0.3367, 0], ["Ti", "4j", 0, 0.1655, 0.5], ["Cr", "2c", 0.5, 0, 0.5]], "relaxed_in": "r²SCAN", "starting_structure": "a calculated one from the Alexandria database"}, "values": {"anisotropy_constant_MJ_per_m3": 0.0073, "anisotropy_energy_meV_per_magnetic_atom": 0.0016, "easy_axis": "b", "hard_axis": "c", "direction_is_clear_of_the_k_point_error": true, "orbital_moments_μB": {"spins along b": {"Ti3": -0.016, "Cr": -0.017}, "spins along a": {"Ti3": -0.017, "Cr": -0.017}}}, "ground_state": {"method": "r²SCAN", "program": "dft", "energy_above_hull_meV_per_atom": 56, "magnetic_order": "antiferromagnetic"}, "notes_on_the_results": {"notes": ["In the calculated order, spins are opposed in all of the Cr–Ti3 pairs at 3.23 Å and in all of the Cr–Cr pairs at 3.23 Å. An element's sites are numbered as they come in the structure. The real crystal's pattern can be another.", "Spin–orbit coupling is added to the collinear state by second variation. In r²SCAN the spin moments within atomic spheres are Ti3 ±1.26, Cr ±3.18 μB. The magnetic atoms are taken to be those of Ti3 and Cr.", "The easiest direction is b. Spins along a cost 0.0016 meV per magnetic atom more, and along c, the hardest, 0.0088. The barrier between the first two is K = 0.0073 MJ/m³, to within about 0.0004 from the k-points and how they are summed.", "In meV per magnetic atom, the energy along a less that along b is made of +0.0009 from spin–orbit coupling in second variation with smearing, +0.0000 from removing the smearing and +0.0006 from the dipolar fields between the atoms (without a sample's shape). Half the change in each element's spin–orbit energy is Ti −0.0001, Cr +0.0010. That splits what two elements cause together equally between them, and would add up to the first part if second order were exact.", "Orbital moments are means over a site's atoms, projected on orthogonalised (Löwdin) atomic orbitals, in second variation, and positive where parallel to the atom's spin.", "The dipolar part is summed over the spin density of the run without spin–orbit coupling. It leaves out each atom's field on itself, taking an atom to be all the points that lie nearest to it. With touching spheres as the atoms, it would be +0.0005 meV per magnetic atom, in place of +0.0006.", "In its projected form, r²SCAN sees the spin density only along the direction that is being tested, so a tilt of the spins away from that direction has no exchange field.", "The finest k-mesh has 1,944 points. The directions' energies are summed on it by tetrahedra, which have no smearing but converge more slowly with the k-mesh. The density, the spin and orbital moments and the elements' shares have a Gaussian smearing of 0.1 eV. The PAW data and the cutoff, of 528 eV, are the defaults of the DFT code."]}, "run_times": {"this_property": ["r²SCAN single point (12 atoms, 243 k-points, spin-polarised): 36 s on 4 vCPUs (Intel Xeon).", "NumPy and SciPy, dipolar sum over the spin density: 6 s on 4 vCPUs (Intel Xeon).", "r²SCAN single point with force-theorem magnetic anisotropy, continued from the converged state (12 atoms, 243 k-points, 1,944-point k-mesh for the non-self-consistent bands, spin-polarised): 7.0 min on 4 vCPUs (Intel Xeon).", "Together these used 31 vCPU-minutes."]}}